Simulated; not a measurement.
{"formula": "SrSc2O4", "space_group": "Fd-3m", "property": "phonon spectrum", "method": {"name": "harmonic phonons by finite displacements in r²SCAN", "program": "The DFT code for the forces and phonopy 4.13 for the interpolation, with our own scripts for the force constants and sums", "known_error": "In our tests of r²SCAN on insulators without moments, the highest optical frequency at Γ, without any longitudinal shift, was typically 1.3% from the measured one (91 crystals) and the entropy at 298 K 1.2% (62), with nine in ten within about 6 and 4%, but one soft polar mode was 30% too low."}, "notes": ["The force constants are from frozen waves at 6 distinct wavevectors, on a superlattice that is at least 18 Å across.", "The LO–TO splitting is from Born charges and ε∞ found by perturbation theory with r²SCAN.", "The optical frequencies at Γ are without the shift of the longitudinal modes.", "The sums over the modes are given whether or not the crystal survives to each temperature, and leave out anharmonicity and thermal expansion.", "An instability between the calculated wavevectors could be missed, as could a weak one to a uniform strain.", "The Debye temperature is that of a Debye spectrum with the same mean frequency, and can lie far from the usual one, which rests on the sound waves.", "The dispersion's lines are in the reciprocal axes of the conventional cell, and run from Γ up to the wave that doubles the primitive cell. A point with * is interpolated, which is least sure for the lowest branches, and can make a real mode imaginary. At ζ = 0 the longitudinal modes have their shift for that direction.", "The remaining notes are on the crystal's structure and ground state.", "The gap in r²SCAN is typically 20 to 30% too narrow, by our tests."], "caution": "The crystal's structure or ground state is in some doubt; see the notes after the results.", "values": {"has_imaginary_modes": false, "highest_frequency_cm-1": 646, "optical_frequencies_at_gamma_cm-1": [151, 151, 151, 156, 156, 156, 169, 169, 169, 235, 235, 240, 240, 240, 262, 262, 262, 294, 294, 294, 355, 355, 387, 387, 387, 425, 425, 449, 449, 449, 451, 493, 493, 493, 547, 547, 547, 589, 639], "highest_longitudinal_frequency_at_gamma_cm-1": 646, "frequencies_at_zone_boundary_cm-1": {"L": [71, 71, 106, 106, 133, 163, 165, 165, 169, 217, 217, 242, 245, 245, 245, 247, 247, 283, 286, 286, 308, 311, 311, 336, 336, 360, 360, 402, 411, 411, 428, 465, 465, 489, 489, 505, 539, 539, 565, 597, 625, 638], "X": [77, 77, 114, 114, 153, 153, 159, 159, 211, 211, 232, 232, 238, 238, 269, 269, 273, 273, 290, 290, 311, 311, 312, 312, 344, 344, 383, 383, 383, 383, 479, 479, 488, 488, 492, 492, 537, 537, 574, 574, 621, 621]}, "dispersion_cm-1": {"(ζ, 0, 0)": {"ζ = 0": [0, 0, 0, 151, 151, 151, 156, 156, 156, 169, 169, 169, 235, 235, 240, 240, 262, 262, 262, 294, 294, 294, 355, 355, 371, 387, 387, 425, 425, 429, 449, 449, 449, 451, 493, 493, 547, 547, 547, 589, 639, 646], "ζ = 1/2": [67, 67, 109, 116, 116, 144, 167, 167, 178, 186, 199, 199, 229, 242, 242, 253, 273, 276, 276, 294, 304, 304, 345, 352, 352, 360, 371, 395, 412, 418, 454, 466, 466, 470, 489, 489, 543, 543, 564, 593, 620, 639], "ζ = 1": [77, 77, 114, 114, 153, 153, 159, 159, 211, 211, 232, 232, 238, 238, 269, 269, 273, 273, 290, 290, 311, 311, 312, 312, 344, 344, 383, 383, 383, 383, 479, 479, 488, 488, 492, 492, 537, 537, 574, 574, 621, 621]}, "(ζ, ζ, 0)": {"ζ = 0": [0, 0, 0, 151, 151, 151, 156, 156, 156, 169, 169, 169, 235, 235, 240, 240, 262, 262, 262, 294, 294, 294, 355, 355, 371, 387, 387, 425, 425, 429, 449, 449, 449, 451, 493, 493, 547, 547, 547, 589, 639, 646], "ζ = 1/2": [55, 97, 114, 125, 132, 153, 160, 180, 184, 191, 194, 222, 245, 246, 248, 257, 264, 280, 290, 292, 308, 310, 321, 331, 332, 361, 375, 393, 401, 407, 442, 467, 471, 489, 489, 500, 537, 539, 568, 600, 615, 636], "ζ = 1": [77, 77, 114, 114, 153, 153, 159, 159, 211, 211, 232, 232, 238, 238, 269, 269, 273, 273, 290, 290, 311, 311, 312, 312, 344, 344, 383, 383, 383, 383, 479, 479, 488, 488, 492, 492, 537, 537, 574, 574, 621, 621]}, "(ζ, ζ, ζ)": {"ζ = 0": [0, 0, 0, 151, 151, 151, 156, 156, 156, 169, 169, 169, 235, 235, 240, 240, 262, 262, 262, 294, 294, 294, 355, 355, 371, 387, 387, 425, 425, 429, 449, 449, 449, 451, 493, 493, 547, 547, 547, 589, 639, 646], "ζ = 1/4*": [44, 44, 109, 130, 130, 142, 165, 165, 166, 187, 191, 191, 237, 237, 248, 248, 252, 272, 272, 300, 300, 302, 344, 356, 356, 369, 369, 417, 417, 419, 428, 459, 459, 477, 489, 489, 544, 544, 563, 590, 632, 644], "ζ = 1/2": [71, 71, 106, 106, 133, 163, 165, 165, 169, 217, 217, 242, 245, 245, 245, 247, 247, 283, 286, 286, 308, 311, 311, 336, 336, 360, 360, 402, 411, 411, 428, 465, 465, 489, 489, 505, 539, 539, 565, 597, 625, 638]}}, "density_of_states": {"bin_width_cm-1": 40, "percent_of_modes": [0, 2, 6, 5, 9, 6, 12, 12, 5, 8, 4, 7, 7, 5, 4, 5, 0]}, "mean_frequency_cm-1": 329, "mean_frequency_by_element_cm-1": {"Sr": 160, "Sc": 269, "O": 401}, "debye_temperature_of_the_mean_frequency_K": 631, "widest_gap_cm-1": 22, "branch_groups": [{"branches": 36, "range_cm-1": [0, 509], "kinetic_energy_percent": {"O": 51, "Sc": 32, "Sr": 16}}, {"branches": 6, "range_cm-1": [531, 646], "kinetic_energy_percent": {"O": 91}}], "zero_point_energy_meV_per_atom": 61.2, "vibrational_free_energy_meV_per_atom": {"50 K": 61, "100 K": 60, "200 K": 51, "298 K": 35, "600 K": -53, "1000 K": -225}, "vibrational_entropy_J_per_K_mol_atoms": {"50 K": 1.0, "100 K": 4.2, "200 K": 12.4, "298 K": 19.6, "600 K": 34.9, "1000 K": 47.2}, "isochoric_heat_capacity_J_per_K_mol_atoms": {"50 K": 2.3, "100 K": 7.7, "200 K": 16.0, "298 K": 19.9, "600 K": 23.5, "1000 K": 24.4}, "isochoric_specific_heat_at_298_K_J_per_g_K": 0.576, "mean_on_site_force_constant_N_per_m": {"Sr": 177, "Sc": 226, "O": 169}, "rms_displacement_along_one_axis_at_298_K_Å": {"Sr": 0.08, "Sc": 0.073, "O": 0.084}, "rms_displacement_along_one_axis_at_0_K_Å": {"Sr": 0.039, "Sc": 0.042, "O": 0.056}}, "structure": {"origin_choice": 2, "cell": {"a": 9.255}, "sites": [["Sr", "8a", 0.125, 0.125, 0.125], ["Sc", "16d", 0.5, 0.5, 0.5], ["O", "32e", 0.2701, 0.2701, 0.2701]], "relaxed_in": "r²SCAN", "starting_structure": "a calculated one from the Materials Project"}, "ground_state": {"method": "r²SCAN", "program": "dft", "energy_above_hull_meV_per_atom": 63, "magnetic_order": "none"}, "notes_on_the_results": {"notes": ["The zone's boundary is listed only where a wave doubles the cell. The softest mode there has 37% of its kinetic energy on Sc, 34% on Sr and 29% on O, and moves the atoms mostly across the wavevector. O moves furthest.", "The remaining notes are on the crystal's structure and ground state.", "The crystal lies 63 meV per atom above another structure of this formula, one from the Materials Project in space group Pnma."]}, "run_times": {"this_property": ["r²SCAN single point, 5 runs (14 atoms, 4×4×4 k-mesh): 10 to 23 s each on 4 vCPUs (AMD EPYC), summing to 90 s.", "r²SCAN single point, 24 runs: from 8 s (28 atoms, 32 k-points) to 25 s (56 atoms, 16 k-points) on 16 vCPUs (AMD EPYC), summing to 6.7 min.", "r²SCAN DFPT permittivity and Born charges with their ground state (14 atoms, 4×4×4 k-mesh, further k-points of its own for the field's response): 20 s on 4 vCPUs (AMD EPYC).", "phonopy, phonon spectrum and thermal properties from given force constants (14 atoms): 6 s on 4 vCPUs (Intel Xeon).", "phonopy, phonon density of states from given force constants (14 atoms): 4 s on 4 vCPUs (Intel Xeon).", "phonopy, phonon dispersion from given force constants (14 atoms): 2 s on 4 vCPUs (Intel Xeon).", "Together these used 1.9 vCPU-hours."]}}